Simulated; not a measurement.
{"formula": "K3CeAc2Se6", "space_group": "C2/m", "property": "Bader charges", "method": {"name": "r²SCAN+rVV10, with Bader's analysis of the density", "program": "our DFT code", "known_error": "In our tests on over 100 crystals, our DFT code's and VASP's mean charges of an element differed by 0.01 e in the median, and by about 0.3 e at most, in perchlorates, where our DFT code's match a calculation with all the electrons."}, "notes": ["A Bader charge is not an oxidation state: in a salt it's usually smaller, and in an alloy it also counts how the atoms share the space.", "Our own script averages the atoms' charges, and gives any maximum of the density on a bond between two like atoms of a non-metal or metalloid to those atoms.", "The values leave out spin–orbit coupling.", "The remaining notes are on the crystal's structure and ground state.", "r²SCAN leaves the 4f electron of trivalent Ce at the Fermi level, which can make an insulator a metal. A partly filled 4f shell has several states in r²SCAN, and a calculation can end in one that is up to 0.1 eV per atom above the lowest.", "r²SCAN+rVV10 can choose the wrong magnetic order, or give one to a crystal that really has none."], "caution": "The crystal's structure or ground state is in some doubt; see the notes after the results.", "structure": {"cell": {"a": 7.779, "b": 13.476, "c": 7.991, "beta": 108.99}, "sites": [["K", "2a", 0, 0, 0], ["K", "4g", 0, 0.3326, 0], ["Ce", "2d", 0, 0.5, 0.5], ["Ac", "4h", 0, 0.1666, 0.5], ["Se", "4i", 0.2498, 0, 0.7189], ["Se", "8j", 0.2352, 0.3381, 0.7197]], "relaxed_in": "r²SCAN+rVV10", "starting_structure": "a calculated one from the Alexandria database"}, "values": {"mean_charges_e": {"K": 0.8, "Ce": 1.83, "Ac": 2.0, "Se": -1.37}, "mean_basin_volumes_Å3": {"K": 22.0, "Ce": 21.8, "Ac": 26.0, "Se": 42.7}}, "ground_state": {"method": "r²SCAN+rVV10", "program": "our DFT code", "energy_above_hull_meV_per_atom": 3, "magnetic_order": "ferromagnetic", "kind_of_order_is_decided_in_this_method": false}, "notes_on_the_results": {"notes": ["The remaining notes are on the crystal's structure and ground state.", "The magnetic order is undecided, since the lowest states are too close to rank with confidence. The spins lie 7.8 Å or more apart and hardly couple, so they would be paramagnetic at all but the lowest temperatures.", "Beside the open 4f shell of trivalent Ce, the gap in r²SCAN+rVV10 usually opens at the 4f levels, and one of this size was typically a third of HSE06's in our tests."]}, "run_times": {"this_property": ["Our DFT code, r²SCAN+rVV10 single point with Bader charges (12 atoms, 108 k-points, spin-polarised): 98 s on 16 vCPUs (Intel Xeon)."]}}